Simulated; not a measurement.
{"step": "CH3C(C)OH* → CH3C(C)O* + H*", "face": "CsCl-type RuSi(110)", "about": "Part of a network of reactions for the thermal atomic layer deposition of RuSi on itself. The slab was cut from the crystal at rev-vdW-DF2's lattice (a = 2.931 Å), and is 6.3 Å thick, with its lowest 50% of atoms held and Ru and Si outermost. In rev-vdW-DF2 it had the lowest surface energy of 8 endings of 5 low-index faces that aren't polar, each in its smallest cell, at chemical potentials midway between those of the film's equilibria with its two neighbouring solids. In rev-vdW-DF2's tests of this slab with Cl, CO and an adatom, a finer k-mesh than the energies' moved an energy of adsorption by up to 0.03 eV (1.5%), a wider cell (where the site was the same) by 0.02 eV (1.1%), and more held layers by 0.04 eV (2.2%), where the percentages are of those energies' mean size. The film is taken to be this form of the crystal, though it may grow in another, or be amorphous.", "method": "Plane-wave PAW DFT in our DFT code. rev-vdW-DF2 made the structures and vibrations, from starts that learned potentials proposed, and r²SCAN+rVV10, optB88-vdW and RPBE are single points on those structures. optB88-vdW is close kin to rev-vdW-DF2, so their agreement shows little, and RPBE has no dispersion, so it binds large fragments too weakly. A star marks what is adsorbed. Each fragment is alone in its cell on a clean face, where a film that grows is crowded and rough. Energies are electronic, with no zero-point energy unless they say so. The slab is Ru32Si32, with its lowest 32 atoms held, in a cell of 0.97 nm² by 25 Å, with a dipole correction. Its k-mesh is 2×2 shifted for structures and 3×3 for energies, which are extrapolated from a Gaussian smearing of 0.2 eV. Each energy had a search for lower electronic states. rev-vdW-DF2's also tested for a magnet, and the other methods have spin only where it found one. Wavenumbers are with the slab held still, so by the reduced mass the stretch of a bond to one of its atoms is too low, by up to about half where that atom is much the lighter. Reactants and products are each at their lowest found, and apart, from runs that aren't among those timed here. Atoms count as bonded within 1.22 times the sum of their covalent radii plus 0.1 Å, and hollows of different stacking aren't told apart.", "search": "The learned potential PET-MAD began 18 scans and 40 guesses with the bonds half made, and refined the lowest, which it also tried at 24 other places. Another learned potential climbed from 32 copies of the lowest tops. DFT tried 3 of the lowest paths, and a lower one may exist. Moves between sites and conformers are taken to be faster than the step. One calculator jumped between all these structures, which is the likely cause of any warning on its trajectory's energy.", "known_errors": ["Against 15 barriers of small molecules on Ru, Rh, Ir and NiAl, derived from measurements (three are those of functionals that match molecular beams, one of them RPBE), the mean absolute error was 0.41 eV (46% of the mean size) in rev-vdW-DF2, 0.50 (55%) in r²SCAN+rVV10, 0.35 (39%) in optB88-vdW and 0.16 (18%) in RPBE. On average rev-vdW-DF2 put the 7 from the gas 0.56 eV (77%) too low, the 5 splittings on the surface 0.29 eV (31%) too low and the 3 recombinations 0.28 eV (22%) too high. In rev-vdW-DF2, 29 differences between them of over 0.2 eV (0.87 on average) were 58% off, and 86% had the right sign. So rev-vdW-DF2 missed our pass mark (0.2 eV and 25%, with differences under 50% off and 85% right in sign). RPBE met it. Trends between faces are barely tested. No measured case had a halogen, a precursor or a large ligand, or was on Mo or a silicide.", "A random 162 steps were searched again on PET-MAD alone, about three times as hard and from another seed. In rev-vdW-DF2 its top was over 0.1 eV lower (about 14% of a typical barrier) in 24, and that much higher in 11. Only 10 of the lower ones were converged saddles that lead to the products, and those were at most 0.5 eV lower.", "As a test of the program alone, VASP made r²SCAN+rVV10 single points on the same structures for 1099 steps of smaller fragments without spin. Its barriers differed from our DFT code's by a mean 0.004 eV (0.6% of their mean size), and by at most 0.03."], "outcome": "The top is a saddle that was converged on DFT's forces, with a negative curvature along its mode. DFT relaxations from its two sides gave the structures before and after it. Those could stop at 0.05 eV/Å, so either may be a shelf and no true minimum.", "top_above_the_reactants_eV": {"rev-vdW-DF2": 0.58, "r²SCAN+rVV10": 0.67, "optB88-vdW": 0.59, "RPBE": 0.58, "range": "0.09 eV, 15% of their mean size (0.09 eV without RPBE)"}, "reaction_energy_eV": {"rev-vdW-DF2": -0.02, "r²SCAN+rVV10": 0.05, "optB88-vdW": -0.14, "RPBE": 0.15, "range": "0.29 eV, of values near zero (0.19 eV without RPBE)", "signs": "differ"}, "rates": {"about": "By transition-state theory, at kT/h over the highest in free energy of the top and the two sides, with no tunnelling, diffusion or count of equivalent paths. Where two fragments meet, a constant is per site, and is to be multiplied by both coverages. The adsorbate's atoms vibrate harmonically on a rigid slab, with imaginary modes and those under 50 cm⁻¹ raised to that, which understates the entropy of what is loosely bound.", "°C": [200, 300, 400], "forward": {"rev-vdW-DF2_zero_point_change_to_the_top_eV": -0.19, "rev-vdW-DF2_prefactor_over_the_top_at_300_°C_per_s": "1.4e+13", "log10_rate_constant_per_s": {"rev-vdW-DF2": [8.9, 9.7, 10.3], "r²SCAN+rVV10": [7.9, 8.9, 9.6], "optB88-vdW": [8.8, 9.6, 10.2], "RPBE": [8.9, 9.7, 10.3], "range": [1.0, 0.8, 0.7], "range_without_RPBE": [1.0, 0.8, 0.7]}}, "backward": {"rev-vdW-DF2_zero_point_change_to_the_top_eV": -0.04, "rev-vdW-DF2_prefactor_over_the_top_at_300_°C_per_s": "6.3e+13", "log10_rate_constant_per_s": {"rev-vdW-DF2": [7.7, 8.8, 9.6], "r²SCAN+rVV10": [7.6, 8.7, 9.5], "optB88-vdW": [6.4, 7.7, 8.6], "RPBE": [9.6, 10.4, 10.9], "range": [3.2, 2.7, 2.3], "range_without_RPBE": [1.3, 1.1, 1.0]}}}, "in_rev-vdW-DF2": {"apart": {"CH3C(C)OH*": "C to 2 Ru and 1 Si", "CH3C(C)O*": "C to 2 Ru and 1 Si; C to 1 Ru; O to 1 Si", "H*": "H to 1 Ru"}, "along_the_path": {"before": {"eV_against_the_top_on_the_structures_mesh": -0.58, "parting_O7–H8_Å": 0.99, "bonded": "C to 2 Ru and 1 Si"}, "top": {"eV_against_the_top_on_the_structures_mesh": 0.0, "parting_O7–H8_Å": 1.49, "bonded": "C to 2 Ru and 1 Si; H to 1 Ru"}, "after": {"eV_against_the_top_on_the_structures_mesh": -0.07, "parting_O7–H8_Å": 2.03, "bonded": "C to 2 Ru and 1 Si; H to 1 Ru"}}, "at_the_top": {"bonds_to_the_slab_Å": {"C1–Si(s)": [1.83], "C1–Ru(s)": [2.1, 2.11], "H8–Ru(s)": [1.78]}, "own_bonds_Å": {"C1–C2": 1.45, "C2–C3": 1.5, "C3–H4": 1.1, "C3–H5": 1.1, "C3–H6": 1.1, "C2–O7": 1.26}, "bader_charge_e": -0.98, "bader_charges_e": {"C1": -1.06, "C2": 0.84, "C3": 0.02, "H4": 0.02, "H5": 0.05, "H6": 0.04, "O7": -1.03, "H8": 0.15}, "work_function_eV": {"clean": 5.14, "with_it": 4.91}, "d_band_centre_of_the_bonded_atoms_when_clean_eV": -1.33, "largest_move_of_a_slab_atom_Å": 0.3, "wavenumbers_cm-1": "697i 56 60 106 132 250 368 450 528 604 670 717 954 993 1000 1128 1286 1340 1412 1424 1528 2950 3014 3039", "structure_Å": "C1 0.00 0.00 1.08; C2 -0.19 0.09 2.51; C3 0.90 0.55 3.44; H4 1.85 0.68 2.91; H5 0.61 1.50 3.90; H6 1.01 -0.19 4.25; O7 -1.31 -0.22 2.98; H8 -1.95 -0.55 1.68; Si(s) 1.24 -0.85 0.04; Ru(s) -1.65 -0.61 -0.07; Ru(s) 0.04 1.74 -0.11"}}, "run_times": ["a search for a fragment's poses with the learned potential PET-MAD (72 atoms): 504 s on 16 vCPUs (Intel Xeon).", "a search for a step's saddles with the learned potential PET-MAD (72 atoms): 779 s on 16 vCPUs (Intel Xeon).", "rev-vdW-DF2 search for a saddle and its ends in our DFT code, with the learned potential PET-MAD choosing the steps (72 atoms): 3,250 s on 16 vCPUs (Intel Xeon).", "rev-vdW-DF2 relaxation of a slab in our DFT code (64 atoms): 22 s on 16 vCPUs (AMD EPYC).", "rev-vdW-DF2 single point on a slab in our DFT code, with a search for lower electronic states, 3 runs (64 to 72 atoms): 13 to 468 s each on 16 vCPUs (AMD EPYC, Intel Xeon).", "r²SCAN+rVV10 single point on a slab in our DFT code, with a search for lower electronic states, 2 runs (64 to 72 atoms): 79 to 96 s each on 16 vCPUs (AMD EPYC).", "optB88-vdW single point on a slab in our DFT code, with a search for lower electronic states, 2 runs (64 to 72 atoms): 22 to 62 s each on 16 vCPUs (AMD EPYC, Intel Xeon).", "RPBE single point on a slab in our DFT code, with a search for lower electronic states, 2 runs (64 to 72 atoms): 19 to 24 s each on 16 vCPUs (AMD EPYC).", "searches for saddles and their ends with a learned potential, and not DFT (72 atoms): 21 s on one shared H100.", "rev-vdW-DF2 force constants of an adsorbate by finite differences in our DFT code, 2 runs (72 atoms): 410 to 1,101 s each on 16 vCPUs (AMD EPYC, Intel Xeon)."]}